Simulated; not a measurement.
{"formula": "ErTeI", "space_group": "Pmmn", "property": "electric field gradients and quadrupole couplings", "method": {"name": "r²SCAN+rVV10", "program": "our DFT code", "known_error": "In our tests on 74 crystals, 83 quadrupole couplings of various elements lay typically 10% from the measured ones, and within 25% four times in five, though small ones can be far off."}, "notes": ["The gradients are for atoms at rest. Vzz is the tensor's principal value of largest size. A coupling is the size of eQVzz/h, for the isotope's tabulated quadrupole moment Q (Stone, IAEA, INDC(NDS)-0833, 2021).", "Spin–orbit coupling is left out, which can move the gradients at and beside Te and I. In our tests it moved some heavy elements' by next to nothing, and Bi's in Bi₂Se₃ by over half.", "Any hyperfine field from the 4f moments of Er is left out.", "The remaining notes are on the crystal's structure and ground state.", "Er is calculated as trivalent, with its 4f electrons held in the core, so their moment and levels are left out. Its PAW file is pslibrary's, regenerated with an added f projector that was set by agreement with VASP.", "The gap in r²SCAN+rVV10 is typically 20 to 30% too narrow, by our tests.", "With spin–orbit coupling a gap in r²SCAN+rVV10 is usually too narrow, so it needn't be nearer the real one than the gap without.", "The ground state's values with spin–orbit coupling are our DFT code's without it, plus the changes that VASP finds in r²SCAN, since our DFT code can't add it with our PAW files that hold 4f electrons in the core."], "caution": "The crystal's structure or ground state is in some doubt; see the notes after the results.", "structure": {"origin_choice": 2, "cell": {"a": 4.27, "b": 6.034, "c": 8.617}, "sites": [["Er", "2a", 0.25, 0.25, 0.1332], ["Te", "2b", 0.25, 0.75, 0.1184], ["I", "2b", 0.25, 0.75, 0.6221]], "relaxed_in": "r²SCAN+rVV10", "starting_structure": "a calculated one, made by putting other elements into a structure from the Materials Project or the Crystallography Open Database and relaxing it with the learned potential PET-OMat"}, "values": {"sites": {"Er": {"Vzz_1e21_V_per_m2": null}, "Te": {"Vzz_1e21_V_per_m2": 4.41, "asymmetry": 0.02}, "I": {"Vzz_1e21_V_per_m2": -15.8, "asymmetry": 0.23, "Vzz_axis": "along b", "isotope": "127I", "quadrupole_coupling_size_MHz": 262, "highest_NQR_line_MHz": 77.9}}}, "ground_state": {"method": "r²SCAN+rVV10", "program": "our DFT code", "energy_above_hull_meV_per_atom": 4, "magnetic_order_without_4f_moments": "none"}, "notes_on_the_results": {"notes": ["In 10²¹ V/m², Vzz comes out as +4.08 (asymmetry 0.23) at Er. That isn't given as a value, since the 4f electrons are frozen as a round shell, which leaves out their own gradient.", "By Löwdin's projections, I's p orbital along the axis of Vzz holds 1.84 electrons, and the two across it 1.73 each on average. These counts move charge from anions to cations, so they compare only between sites with like neighbours, and to about 0.03 electron. In our tests an imbalance of under 0.2 electron followed the gradient poorly.", "The remaining notes are on the crystal's structure and ground state.", "The crystal's relaxation moved far from the starting structure.", "The ground state's band edges weren't searched for again with spin–orbit coupling, so its gap with that may be too wide."]}, "run_times": {"this_property": ["Our DFT code, r²SCAN+rVV10 single point with electric field gradients (6 atoms, 180 k-points): 10 s on 4 vCPUs (AMD EPYC).", "Our DFT code, r²SCAN+rVV10 single point (6 atoms, 180 k-points): 11 s on 4 vCPUs (AMD EPYC).", "Together these used 84 vCPU-seconds."]}}